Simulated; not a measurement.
{"formula": "AuCl", "space_group": "I4_1/amd", "property": "point defect", "of": {"defect": "Se on Cl's site"}, "method": {"name": "r²SCAN+rVV10 supercell at one k-point, searched from several starting structures in PBEsol, corrected for its size, and set against HSE06's band edges", "program": "VASP 6.6.1, with our DFT code for the band edges and the permittivity, our DFT code for the search for higher spins, and pydefect 0.10.1 for the correction", "known_error": "Twenty-four acceptors' levels were 0.26 eV from measured ones on average, and mostly too deep; formation energies were 0.5 eV off for Schottky and Frenkel pairs, nearly all in halides, and a like calculation of neutral oxygen vacancies was 0.8 eV off."}, "notes": ["Charges from +1 to −1 were calculated, in a supercell of 48 atoms whose images lie 10.9 Å apart. There, at one mean-value k-point, away from Γ, VASP relaxed nine defect structures with PBEsol, and then, with r²SCAN+rVV10, the best at each charge that the defect held. A relaxation stops, often at its first step in the second functional, once it is predicted to gain under 4 meV more in the first or 8 meV in the second, and that gain is counted. One that runs out of steps may have up to 50 meV left. The size correction (after Kumagai and Oba) uses a static permittivity of 5.6 to 5.7 by axis.", "Only the nearest neighbours are listed, so longer bonds may be left out.", "The remaining notes are on the crystal's structure and ground state.", "In our tests on compounds of Rh, Ir, Pd, Pt or Au with oxygen or a halogen, the gap in r²SCAN+rVV10 was typically 30 to 50% narrower than HSE06's, which may itself be too wide.", "With spin–orbit coupling a gap in r²SCAN+rVV10 is usually too narrow, so it needn't be nearer the real one than the gap without."], "caution": "Some of these results are doubtful; see the notes after them.", "structure": {"origin_choice": 2, "cell": {"a": 6.723, "c": 8.588}, "sites": [["Au", "8c", 0, 0, 0], ["Cl", "8e", 0, 0.25, 0.1844]], "relaxed_in": "r²SCAN+rVV10", "starting_structure": "a calculated one from the Materials Project"}, "values": {"host_band_gap_eV": 2.15, "stable_charges": null, "transition_levels": [{"charges": "0/-1", "above_valence_band_eV": 1.11, "below_conduction_band_eV": 1.03}], "formation_energy_with_fermi_level_at_valence_band_top_eV": {"0": 0.91, "-1": 2.02}, "formation_energy_with_fermi_level_in_mid_gap_eV": 0.91, "growth_for_these_energies": {"chemical_potentials_from_elements_at_0_K_eV": {"Se": -0.4, "Cl": -0.63}, "in_equilibrium_with": ["the phases into which the crystal would decompose, in its place", "elemental Au", "solid AuCl₂ from the Materials Project", "solid Au₂SeCl₂ (structure by analogy)"]}, "unpaired_electrons": {"0": 1, "-1": 0}, "capture_of_a_carrier": {"charge_before": -1, "captures": "hole", "zero_phonon_line_eV": 1.12, "relaxation_energy_eV": 0.14, "mean_phonon_energy_meV": 17, "huang_rhys_factor": null, "classical_barrier_to_nonradiative_capture_eV": null, "emission_peak_if_radiative_eV": 0.98, "emission_width_at_300_K_eV": 0.2}}, "ground_state": {"method": "r²SCAN+rVV10", "program": "our DFT code", "energy_above_hull_meV_per_atom": 9, "magnetic_order": "none"}, "notes_on_the_results": {"notes": ["Aligned by the mean electrostatic potential, HSE06's valence-band top lies 0.41 eV below r²SCAN+rVV10's, and its conduction-band bottom 0.01 eV below r²SCAN+rVV10's, whose gap is 1.75 eV with the supercell's settings. These values leave out spin–orbit coupling, which narrows the ground state's gap by 0.36 eV. Unless it is said below, a deep level stays put while those edges move, so its depth changes by that edge's shift.", "At a charge of −1, it has 2 Au at 2.38 Å, where Cl had 2 Au at 2.31 Å. At a charge of 0, with one unpaired electron and 60% of the atoms' spin on one Se, it has 2 Au at 2.34 Å, where Cl had 2 Au at 2.31 Å.", "By these energies the crystal can't form from Cl₂ at 1000 K and 1 bar (−1.20 eV for Cl), so, of the growths that its competing phases allow, the one that needs the least of that gas is taken, whether or not it is the best. These energies put the crystal 9 meV per atom above its competing phases of other formulas, which is within the functional's error, so it is taken as level with them, which narrows the chemical potentials' range or fixes them.", "Where a closed shell's last filled and first empty orbitals lay close in energy and were at least partly localised, our DFT code relaxed it in r²SCAN+rVV10 both without spin and as a triplet. For the charge of +1, where they lay 0.07 eV apart, the triplet puts a hole into the valence band, and so isn't counted as a state of the defect; its total energy is 0.22 eV lower than the closed shell's. With the true, wider gap the defect might hold such a triplet, so the spin at +1 is unsure in r²SCAN+rVV10. No state with opposed spins and no net moment was sought.", "For the charge of +1 the higher spin is passed over only for how its spread carriers are counted. With the true, wider gap the defect might hold them otherwise than in r²SCAN+rVV10, and that spin might then be the lower. So the energy at a charge of +1 turns on that, and isn't settled. That leaves the list of stable charges unsettled.", "At a charge of −1 the defect can capture a hole from the valence-band top, which frees 1.12 eV. The atoms then move, by 4.5 amu^½ Å in mass-weighted distance, and give 0.14 eV to phonons, so the emission peaks at 0.98 eV. Of that relaxation, 0.03 eV is the correction for the cell's size, mostly for the ions' polarisation beyond it. The motion and its forces are only those within the cell. By the forces that set off that motion, the phonons' mean energy is 17 meV. That makes the band 0.11 eV wide at half its height in the cold, and 0.20 eV at 300 K. The classical barrier to capture and the Huang–Rhys factor are too sensitive to the small forces that were left on the initial structure to be given. Any error in HSE06's gap passes into these energies. Stiff modes rule the phonons' mean energy, so a Huang–Rhys factor made from it would be a lower bound. In our tests in GaN, this method's emission peaks were 0.15 to 0.9 eV too low.", "This method gives each carrier all of its band edge's move from r²SCAN to HSE06, or none of it, though a carrier may really take a part. Carriers that several atoms near the defect share are given none, which may leave the calculated state too low at a charge of 0. Carriers in a wide orbital are given all of it, which raises the calculated state by 0.8 eV at a charge of +1, and may be too much. So the energy at a charge of +1 turns on that, and isn't settled.", "These numbers aren't settled, and are only for information. The charges that came out stable are 0 and −1. With the Fermi level at the valence-band top, the formation energy came out at 1.81 eV at a charge of +1.", "With the Fermi level less than 0.12 eV below the conduction-band bottom its energy is below zero, so it would form until it had pushed the Fermi level back."]}, "run_times": {"this_property": ["Our DFT code, r²SCAN single point, 2 runs (8 atoms): 6 s (75 k-points) and 8 s (192 k-points) on 4 vCPUs (AMD EPYC).", "Our DFT code, r²SCAN single point with band energies, 2 runs (8 atoms, 75 k-points): 6 s (bands at 3 k-points) and 9 s (bands at 59 k-points) on 4 vCPUs (AMD EPYC).", "Our DFT code, HSE06 single point with band energies (8 atoms, 75 k-points, bands at 1 k-point): 33 s on 16 vCPUs (AMD EPYC).", "Our DFT code, r²SCAN single point with band energies (8 atoms, 5×5×5 k-mesh, bands at 4 k-points): 6 s on 4 vCPUs (AMD EPYC).", "Our DFT code, r²SCAN DFPT Γ-point phonons, permittivity and Born charges with their ground state (8 atoms, 72 k-points, 6×6×6 k-mesh for the density and further k-points of its own for the field's response): 42 s on 16 vCPUs (AMD EPYC).", "pydefect, finite-size charge corrections, 11 runs: 2 to 3 s each on 4 vCPUs (AMD EPYC), summing to 28 s.", "Our DFT code, r²SCAN+rVV10 relaxation of a supercell's atoms, to compare its spins, 2 runs (48 atoms, 1 k-point): 73 s (1 step) and 3.4 min (spin-polarised, 2 steps) on 4 vCPUs (Intel Xeon).", "Its runs, timed or not, include those on the perfect crystal, and any on an element, but not those behind its hull of competing phases."]}}